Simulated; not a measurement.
{"formula": "Bi2MnCrO6", "space_group": "P1", "property": "magnetic ordering temperature, exchange couplings and magnons", "method": {"name": "r²SCAN+U (U = 1.7 eV on Mn and 1 eV on Cr) fit to collinear orders' energies, with a classical Monte Carlo", "program": "The DFT code and UppASD 6.0.2", "known_error": "On oxides and fluorides with a U it was mostly too low, and came within a quarter of the measured ordering temperature for 7 of 9 in our first test but only 1 of 11 in a second, where it gave 0.1 to 2 times the measured one, and it was far too high for a ferromagnetic iodide."}, "notes": ["The couplings are from the energies of collinear orders, with the relaxed crystal held. 28 runs were made, in cells of up to 20 atoms. The k-meshes have 72 to 175 points.", "The Curie–Weiss temperature is much rougher than an ordering temperature, and can have the wrong sign where couplings compete.", "A coupling's neighbours are the number of such pairs that an atom of its first site has, on average.", "With a U the couplings and magnons may still be too strong. Classical spins order too low, which can hide that in the temperature.", "The values leave out spin–orbit coupling.", "The remaining notes are on the crystal's structure and ground state.", "In our tests on oxides, the gap in r²SCAN with a U missed measured ones by 0.5 eV on average, and was about as often too wide as too narrow.", "r²SCAN+U can choose the wrong magnetic order, or give one to a crystal that really has none."], "caution": "Some of these results are doubtful; see the notes after them.", "values": {"curie_temperature_K": 48, "mean_field_temperature_K": 76, "curie_weiss_temperature_K": 73, "model_keeps_the_order": true, "magnon_bandwidth_meV": 23, "spin_wave_stiffness_meV_Å2": 23, "exchange_stiffness_pJ_per_m": 0.52, "mean_spins_with_what_they_induce_μB": {"Mn": 4.0, "Cr": 3.0}, "chief_couplings": [{"pair": "Mn–Cr", "distance_Å": 3.79, "neighbours": 1, "J_meV": 3.21}, {"pair": "Mn–Cr", "distance_Å": 3.83, "neighbours": 1, "J_meV": 7.02}, {"pair": "Mn–Cr", "distance_Å": 3.85, "neighbours": 1, "J_meV": 2.03}, {"pair": "Mn–Cr", "distance_Å": 4.14, "neighbours": 1, "J_meV": 3.9}, {"pair": "Mn–Cr", "distance_Å": 4.24, "neighbours": 1, "J_meV": 3.7}, {"pair": "Cr–Cr", "distance_Å": 5.45, "neighbours": 2, "J_meV": -0.91}, {"pair": "Cr–Cr", "distance_Å": 5.64, "neighbours": 2, "J_meV": 0.68}]}, "structure": {"cell": {"a": 5.392, "b": 5.451, "c": 5.637, "alpha": 118.69, "beta": 117.7, "gamma": 90.14}, "sites": [["Bi", "1a", 0, 0, 0], ["Bi", "1a", 0.4858, 0.5043, 0.0018], ["Mn", "1a", 0.7693, 0.3329, 0.5554], ["Cr", "1a", 0.2806, 0.8421, 0.5664], ["O", "1a", 0.0765, 0.1501, 0.5602], ["O", "1a", 0.1155, 0.6424, 0.1063], ["O", "1a", 0.4506, 0.1083, 0.0492], ["O", "1a", 0.5474, 0.6088, 0.6616], ["O", "1a", 0.6112, 0.1161, 0.6637], ["O", "1a", 0.9645, 0.6384, 0.5547]], "relaxed_in": "r²SCAN+U (U = 1.7 eV on Mn and 1 eV on Cr)", "starting_structure": "a calculated one from the Alexandria database"}, "ground_state": {"method": "r²SCAN+U", "program": "dft", "energy_above_hull_meV_per_atom": 41, "magnetic_order": "ferromagnetic"}, "notes_on_the_results": {"notes": ["They are fitted to E = −Σ J e·e over pairs of unit vectors, so a positive J favours parallel spins. There are 16 couplings, out to 5.7 Å, which take in those of longer bonds. Of the couplings, 9 are too small to tell from none, and taken as none. The fit misses the energies by 0.39 meV per spin, where those energies span 21 meV per spin. With only 7 of the couplings it misses by 0.53, so the others may be standing in for something else, and the results are rough.", "All of one atom's couplings add up to: Mn +19.8, Cr +19.4 meV.", "In the model this order is stable against every small turn, so no spiral, canting or other order lies lower.", "The magnons are from linear spin-wave theory without anisotropy. Their stiffness is the geometric mean of three principal values that run from 10.0 to 42 meV Å².", "With the same couplings, quantum spins that all had one S would have mean-field and Curie–Weiss temperatures (S + 1)/S times as large as these classical ones. But the model's moments differ in size, and if the real spins do too, no such factor holds."]}, "run_times": {"this_property": ["r²SCAN+U single point, 28 runs (spin-polarised): from 17 s (10 atoms, 175 k-points) to 38 s (20 atoms, 90 k-points) on 16 vCPUs (AMD EPYC), summing to 12 min.", "UppASD, classical Heisenberg Monte Carlo temperature scan with the model's ground state and spin waves (2 spins and 7 couplings per cell, supercells of some thousands of spins): 17 s on 16 vCPUs (Intel Xeon).", "Together these used 3.4 vCPU-hours."]}}